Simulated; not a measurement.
{"step": "La–O + H₂ → La–H + H–O", "site": "one of the stack's own La–O bonds", "place": "0.9 Å into the amorphous HfO₂ from interface 1, amorphous La₂O₃ under amorphous HfO₂", "stack": "amorphous La₂O₃ on amorphous HfO₂", "model": "The clean cell has 210 atoms and is 11.0 × 11.0 Å in the plane. It repeats 13 Å of amorphous La₂O₃ and 12 Å of amorphous HfO₂, with no vacuum. The periodic stack has 13 Å of amorphous La₂O₃ and 12 Å of amorphous HfO₂, with two abrupt interfaces and no hydrogen. Both glasses were melted and quenched together, with walls to keep their cations from mixing, on the learned potential NEP89, and then annealed on the learned potential PET-MAD, while a restraint kept the layers from polarising along the normal. This one was chosen from 8 that r²SCAN relaxed, by their energies, gaps, built-in fields and odd coordinations. r²SCAN aged it by keeping whichever of 280 local disturbances lowered it, and relaxed its atoms and its period at a fixed area. It is one model of many possible local structures.", "method": "Plane-wave PAW DFT in our DFT code, with waves that fade out about a cutoff of 510 eV and end at 561, the one k-point (¼, ¼, ¼) and 0.01 eV of Gaussian smearing. A model of springs sketched routes for this step, with its possible partners and the sides from which they meet. PET-MAD and another learned potential followed those, and proposed 3 routes. The meta-GGA r²SCAN took a single point at each one's top, and relaxed the ends of each, with all atoms free in a fixed lattice. It ran a climbing-image nudged elastic band of five inner images on 1 of them. The screened hybrid HSE06 then relaxed that route's ends and band again. The values in the double range-separated hybrid HISS are single points on HSE06's structures. The values in r²SCAN+rVV10 and the GGA RPBE are single points on r²SCAN's structures. The periodic images of each stage's fitted dipole are removed by this study's own model of layered dielectrics. Every functional's start, top and end were solved with a search for lower electronic states. This is one step at one site of one model, and another mechanism can be lower. The energies have no vibrations, tunnelling or temperature.", "known_errors": "Against 10 measured activation energies of H₂'s reaction with dangling bonds and of the H's loss, with zero-point terms, HSE06 was 0.35 eV off on average (16% of their size). That missed our marks, but beat predicting no change between like cases. The others' mean misses were: HISS 0.36 eV (17%), r²SCAN 0.39 eV (18%). At the Si and Ge of a channel, its barriers counted from H₂ in the gas were on average 0.33 eV too low (21%), and its energies to free an H atom 0.48 eV too high (18%). Some of the measured barriers count from H₂ dissolved in the oxide, which could move that first error by 0.1 eV (6%) either way. Those are all in Si, SiGe, SiC or SiO₂, and no other material's, passivant's or step's energy was checked. In 162 cases drawn at random, a wider search from another seed found a top over 0.1 eV lower in r²SCAN for 11, by up to 1.05 eV (65% of its barrier). In 124 cases, VASP's r²SCAN barrier on the same structures differed by 0.01 eV on average (0.9%).", "notes": ["In HSE06 and r²SCAN the start's H₂ is stretched, so it is bound to the site and not free.", "The two paths differ in whether La28–H211 and La3–O38 change, so some of the functionals' spread may come from that."], "conventions": "The reaction energy is the end's less the start's. Each is this route's own local minimum, with the reactants or the products side by side, and their lowest form can lie well under it. Atoms keep their numbers in the clean stack, but for added ones and the site's own H, which follow those, and z runs across the layers. Each near atom is given in one periodic image, so a bond may cross the cell's edge. An IAO charge is an atom's charge in our DFT code's intrinsic atomic orbitals.", "bonds_in_HSE06": {"broken": ["La6–O44", "La28–H211", "La32–O65", "La32–O206", "La35–H212", "H211–H212"], "formed": ["La3–O38", "La29–O65", "La30–O58", "Hf108–O195", "Hf117–O160", "Hf128–H211", "O206–H212"]}, "barrier_eV": {"HSE06": 0.45, "HISS": 0.47, "r²SCAN": 0.45, "r²SCAN+rVV10": 0.45, "RPBE": 0.44}, "reverse_barrier_eV": {"HSE06": 0.36, "HISS": 0.42, "r²SCAN": 0.29, "r²SCAN+rVV10": 0.29, "RPBE": 0.26}, "reaction_energy_eV": {"HSE06": 0.09, "HISS": 0.05, "r²SCAN": 0.16, "r²SCAN+rVV10": 0.16, "RPBE": 0.18}, "eV over the neutral site alone and H₂ in the gas": {"start": {"HSE06": 1.26, "HISS": 1.26, "r²SCAN": 1.19, "r²SCAN+rVV10": 1.08, "RPBE": 1.63}, "top": {"HSE06": 1.71, "HISS": 1.73, "r²SCAN": 1.65, "r²SCAN+rVV10": 1.53, "RPBE": 2.08}, "end": {"HSE06": 1.36, "HISS": 1.31, "r²SCAN": 1.36, "r²SCAN+rVV10": 1.23, "RPBE": 1.82}}, "agreement_of_the_functionals": {"spread_of_the_barrier": "0.03 eV, or 7% of HSE06's barrier", "all_give_the_reaction_energy_one_sign": true}, "paths": {"HSE06": {"distance_along_it_angstrom": [0.0, 1.43, 2.65, 3.89, 4.78, 5.6, 6.54], "uncorrected_energy_eV": [0.0, 0.13, 0.27, 0.45, 0.24, 0.13, 0.1], "lengths_angstrom": {"La3–O38": [3.17, 3.07, 3.01, 2.97, 2.9, 2.77, 2.83], "La6–O44": [3.02, 3.15, 3.24, 3.3, 3.34, 3.39, 3.33], "La28–H211": [2.78, 3.18, 3.78, 4.5, 4.83, 4.88, 4.85], "La29–O65": [4.04, 4.08, 3.96, 3.52, 2.89, 2.62, 2.55], "La30–O58": [3.16, 2.82, 2.6, 2.41, 2.4, 2.45, 2.57], "La32–O65": [2.47, 2.46, 2.51, 2.77, 3.44, 3.93, 4.13], "La32–O206": [3.04, 3.49, 3.84, 3.82, 3.78, 3.72, 3.5], "La32–H211": [2.36, 2.3, 2.28, 2.21, 2.32, 2.35, 2.26], "La35–H212": [2.72, 3.05, 3.32, 3.42, 3.59, 3.82, 4.23], "Hf108–O195": [3.24, 3.22, 3.08, 2.94, 2.78, 2.54, 2.45], "Hf117–O160": [2.9, 2.87, 2.81, 2.76, 2.68, 2.51, 2.47], "Hf128–H211": [4.31, 4.05, 3.5, 2.67, 2.22, 2.14, 2.09], "O206–H212": [2.5, 2.02, 1.68, 1.2, 1.0, 0.98, 0.98], "H211–H212": [0.79, 0.76, 0.76, 0.93, 1.29, 1.58, 2.1]}}, "r²SCAN": {"distance_along_it_angstrom": [0.0, 1.27, 2.46, 3.62, 4.68, 5.73, 6.82], "uncorrected_energy_eV": [0.0, 0.13, 0.22, 0.38, 0.45, 0.22, 0.17], "lengths_angstrom": {"La6–O44": [2.92, 3.06, 3.16, 3.21, 3.32, 3.33, 3.26], "La29–O65": [3.96, 4.02, 3.98, 3.76, 3.05, 2.64, 2.55], "La30–O58": [3.23, 2.89, 2.64, 2.52, 2.41, 2.45, 2.6], "La32–O65": [2.49, 2.46, 2.5, 2.61, 3.27, 3.82, 4.09], "La32–O206": [2.97, 3.33, 3.77, 3.89, 3.81, 3.71, 3.45], "La32–H211": [2.37, 2.31, 2.31, 2.22, 2.29, 2.35, 2.26], "La35–H212": [2.73, 2.91, 3.35, 3.35, 3.57, 3.76, 4.25], "Hf108–O195": [3.22, 3.21, 3.12, 2.96, 2.95, 2.55, 2.42], "Hf117–O160": [2.85, 2.82, 2.78, 2.72, 2.72, 2.5, 2.43], "Hf128–H211": [4.28, 4.16, 3.75, 2.92, 2.45, 2.12, 2.07], "O206–H212": [2.53, 2.09, 1.95, 1.51, 1.33, 0.99, 0.98], "H211–H212": [0.8, 0.76, 0.75, 0.78, 0.86, 1.5, 2.1]}}}, "hydrogen's_vibrations_in_r²SCAN": {"moving_atoms_with_all_others_held": ["H211", "H212"], "harmonic_modes_per_cm": {"start": [461, 632, 832, 1111, 1278, 3372], "top": [558, 706, 969, 1146, 1373, 2572], "end": [722, 786, 1059, 1259, 1400, 3324], "H₂ in the gas": [4437]}, "note": "The top's unstable mode needs atoms that are held here, so it isn't among these, and the top's zero-point term keeps a mode too many.", "zero_point_energy_to_add_eV": {"barrier": {"H": -0.022, "D": -0.016}, "top_over_H₂_in_the_gas": {"H": 0.18, "D": 0.13}, "reverse_barrier": {"H": -0.076, "D": -0.054}, "reaction_energy": {"H": 0.054, "D": 0.038}}}, "rates": {"about": "Estimates as (kT/h) exp(−barrier/kT), with any zero-point term above, and with no entropy or tunnelling. They are for atoms that already lie as at that end, so the supply of a reactant isn't in them. A barrier under 0.15 eV has none, nor has a path with no top between its ends, or an end that is held or that lies over a dip. The isotope ratio is from the harmonic partition functions of the modes above. An error of 0.1 eV is a factor of 18 at 125 °C, and of 6 at 400 °C.", "forward at 125 °C": {"log10_per_second": {"HSE06": 7.5, "HISS": 7.2, "r²SCAN": 7.5, "r²SCAN+rVV10": 7.5, "RPBE": 7.6}, "spread_in_decades": 0.4, "rate_over_that_with_D_for_every_moving_H": 1.3}, "forward at 400 °C": {"log10_per_second": {"HSE06": 9.9, "HISS": 9.8, "r²SCAN": 9.9, "r²SCAN+rVV10": 9.9, "RPBE": 10.0}, "spread_in_decades": 0.2, "rate_over_that_with_D_for_every_moving_H": 1.2}, "reverse at 125 °C": {"log10_per_second": {"HSE06": 9.3, "HISS": 8.6, "r²SCAN": 10.2, "r²SCAN+rVV10": 10.2, "RPBE": 10.6}, "spread_in_decades": 2.0, "rate_over_that_with_D_for_every_moving_H": 1.8}, "reverse at 400 °C": {"log10_per_second": {"HSE06": 11.0, "HISS": 10.6, "r²SCAN": 11.5, "r²SCAN+rVV10": 11.5, "RPBE": 11.8}, "spread_in_decades": 1.2, "rate_over_that_with_D_for_every_moving_H": 1.3}}, "electrons_in_HSE06": {"gap of amorphous La₂O₃, eV": 4.72, "start": {"iao_charges": {"H211": -0.04, "H212": 0.14, "La32": 1.08, "O206": -0.76}}, "top": {"iao_charges": {"H211": -0.21, "H212": 0.26, "La32": 1.02, "O206": -0.74}}, "end": {"iao_charges": {"H211": -0.28, "H212": 0.36, "La32": 1.02, "O206": -0.76}}}, "ends_in_HSE06": {"start": [{"atom": "H211", "bonds_angstrom": {"H212": 0.789, "La32": 2.364, "La30": 2.408, "La28": 2.781}, "bond_angles_degrees": [81.5, 96.0, 96.5, 99.9, 119.5, 140.6]}, {"atom": "H212", "bonds_angstrom": {"H211": 0.789, "La35": 2.721}, "bond_angles_degrees": [96.6]}, {"atom": "La32", "bonds_angstrom": {"O87": 2.343, "H211": 2.364, "O156": 2.399, "O65": 2.468, "O166": 2.489, "O149": 2.503, "O151": 2.723, "O206": 3.038}}, {"atom": "O206", "bonds_angstrom": {"Hf108": 1.98, "Hf114": 2.016, "La32": 3.038}, "bond_angles_degrees": [94.7, 130.1, 134.9]}], "end": [{"atom": "H211", "bonds_angstrom": {"Hf128": 2.088, "La32": 2.261, "La30": 2.281}, "bond_angles_degrees": [98.8, 108.8, 143.2]}, {"atom": "H212", "bonds_angstrom": {"O206": 0.975}}, {"atom": "La32", "bonds_angstrom": {"H211": 2.261, "O156": 2.305, "O87": 2.315, "O166": 2.327, "O149": 2.544, "O151": 2.659}}, {"atom": "O206", "bonds_angstrom": {"H212": 0.975, "Hf114": 2.125, "Hf108": 2.219}, "bond_angles_degrees": [103.6, 108.6, 144.9]}]}, "near_atoms_in_HSE06_angstrom": {"start": {"H212": [-0.88, -0.09, -1.87], "H211": [-0.6, 0.6, -2.14], "O206": [-0.54, -0.07, 0.61], "Hf114": [-1.42, -1.85, 0.28], "O58": [-1.84, -1.33, -1.64], "O147": [2.36, -0.4, 1.14], "O158": [0.22, -2.73, -0.55], "Hf108": [-0.71, 1.34, 1.99], "La32": [1.33, 1.55, -1.16], "O149": [0.58, 2.67, 0.95], "O87": [-0.76, 2.55, -1.54], "Hf128": [2.04, -2.0, 0.05], "O65": [2.0, -0.78, -1.63], "La30": [0.58, -0.87, -3.64], "O169": [-2.22, 2.25, 0.77], "O163": [1.06, 1.04, 2.92], "O210": [0.9, -2.49, 2.04], "La35": [-3.26, 0.86, -0.97], "O194": [-3.25, -0.87, 0.67], "Hf103": [1.94, -0.85, 3.26], "O55": [-2.11, 0.52, 3.23], "O151": [3.39, 1.99, 0.57], "O166": [1.18, 1.72, -3.64], "O43": [-1.3, 0.01, -4.66], "O156": [2.62, 3.53, -1.56], "La28": [-1.19, 2.56, -4.03], "La17": [-3.03, -1.38, -3.67], "O195": [-0.38, 2.14, 5.12], "La29": [2.66, -3.48, -4.56], "Hf117": [-0.38, 4.21, 4.41], "O160": [-1.96, -4.42, 3.88], "La3": [2.15, 4.23, -3.9], "O38": [1.32, -4.67, -6.12], "O44": [2.14, -5.23, -8.96], "La6": [2.28, 3.59, -11.03]}, "top, those over 0.1 Å from the start": {"H212": [0.0, 0.0, 0.0], "H211": [0.45, -0.04, -0.82], "O206": [-0.66, -0.19, 0.98], "O58": [-1.74, -1.06, -1.63], "O158": [0.23, -2.61, -0.66], "Hf108": [-0.67, 1.41, 2.2], "La32": [1.62, 1.73, -1.4], "O87": [-0.75, 2.27, -1.58], "Hf128": [2.14, -1.98, -0.08], "O65": [2.3, -0.92, -1.8], "La30": [0.23, -0.82, -3.0], "O169": [-2.17, 2.17, 0.8], "O163": [1.16, 1.03, 2.93], "La35": [-3.18, 0.77, -1.01], "O166": [1.21, 1.89, -3.65], "O43": [-1.34, 0.14, -4.49], "O156": [2.81, 3.7, -1.71], "La28": [-1.12, 2.68, -4.04], "La29": [2.54, -3.16, -4.51], "O160": [-1.92, -4.52, 3.87], "La3": [2.21, 4.48, -4.06], "O38": [1.24, -4.46, -5.97], "O44": [2.02, -5.05, -8.82]}, "end, those over 0.1 Å from the start": {"H212": [0.54, -0.16, 0.94], "H211": [1.22, -0.37, -1.04], "O206": [-0.42, -0.09, 1.07], "O58": [-1.57, -0.97, -1.59], "O147": [2.42, -0.5, 1.03], "Hf108": [-0.64, 1.58, 2.51], "La32": [1.34, 1.89, -1.22], "O149": [0.54, 2.67, 1.07], "O87": [-0.92, 2.31, -1.45], "Hf128": [2.22, -2.04, -0.28], "O65": [2.59, -1.93, -2.22], "La30": [0.48, -0.84, -3.14], "O169": [-2.13, 2.17, 0.98], "O163": [1.25, 1.03, 2.92], "La35": [-3.09, 0.88, -0.98], "O194": [-3.12, -0.84, 0.7], "O55": [-2.12, 0.48, 3.33], "O166": [1.13, 1.73, -3.53], "O43": [-1.2, 0.02, -4.55], "O156": [2.77, 3.62, -1.71], "La17": [-2.91, -1.36, -3.67], "O195": [-0.36, 1.91, 4.93], "La29": [2.56, -3.23, -4.41], "Hf117": [-0.4, 4.51, 4.37], "O160": [-1.87, -4.58, 3.87], "La3": [2.15, 4.43, -4.07], "O38": [1.25, -4.61, -5.91], "O44": [2.0, -5.05, -8.78]}}, "other_routes_in_r²SCAN": ["Its end relaxed to the start's bonds, or most of the way."], "run_times": ["r²SCAN relaxation in our DFT code (210 atoms): 86 s on 16 vCPUs (AMD EPYC).", "r²SCAN single point with a search for lower states in our DFT code, 4 runs (210 to 212 atoms): 300 to 409 s each on 16 vCPUs (AMD EPYC).", "sketches of the reaction's routes from a model of springs: 4 s on 2 vCPUs (AMD EPYC).", "searches for saddles and their ends with a learned potential, and not DFT (212 atoms): 9 s on one shared H100.", "r²SCAN single point in our DFT code, 3 runs (212 atoms): 70 to 107 s each on 16 vCPUs (AMD EPYC, Intel Xeon 6975P-C).", "r²SCAN relaxation of a reaction's end in our DFT code, 6 runs (212 atoms): 271 to 712 s each on 16 vCPUs (AMD EPYC, Intel Xeon).", "search of the reaction's routes with the learned potential PET-MAD (212 atoms): 831 s on 16 vCPUs (AMD EPYC).", "r²SCAN elastic band in our DFT code (212 atoms): 6,018 s on 16 vCPUs (Intel Xeon).", "HSE06 relaxation in our DFT code (210 atoms): 26 s on one H200.", "HSE06 single point with a search for lower states in our DFT code (210 atoms): 53 s on one H200.", "HSE06 relaxation of a reaction's end in our DFT code (212 atoms): 1,017 s on 16 vCPUs (AMD EPYC).", "HSE06 relaxation of a reaction's end in our DFT code (212 atoms): 23 s on one H100.", "HSE06 elastic band in our DFT code (212 atoms): 171 s on one H100.", "HSE06 single point with a search for lower states in our DFT code, 3 runs (212 atoms): 57 to 58 s each on one H100.", "HISS single point with a search for lower states in our DFT code, 3 runs (212 atoms): 72 to 73 s each on one H100.", "HISS single point with a search for lower states in our DFT code (210 atoms): 81 s on one H200.", "RPBE single point with a search for lower states in our DFT code, 4 runs (210 to 212 atoms): 195 to 429 s each on 16 vCPUs (AMD EPYC, Intel Xeon).", "r²SCAN+rVV10 single point with a search for lower states in our DFT code, 4 runs (210 to 212 atoms): 183 to 266 s each on 16 vCPUs (AMD EPYC, Intel Xeon).", "r²SCAN displacements of hydrogen in our DFT code, 3 runs (212 atoms): 512 to 1,651 s each on 16 vCPUs (AMD EPYC, Intel Xeon, Intel Xeon Platinum 8124M)."]}